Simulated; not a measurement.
{"formula": "RhSbS", "space_group": "Pmn2_1", "property": "band gap", "method": {"name": "HSE06, without phonons or spin–orbit coupling, but for the values that name the coupling", "program": "dft", "known_error": "In our tests on 13 compounds of Ru, Rh or Os without moments, to which it gave under 2.3 eV, HSE06's gap was always wider than the measured one, by 0.35 eV on average."}, "notes": ["HSE06's band edges were sought on its k-mesh, at points where the ground state's bands lie at or near their edges, and where its own levels pointed to a narrower gap. So a place that symmetry doesn't fix is usually taken from those bands, and is only rough.", "The change that spin–orbit coupling makes to the gap is from HSE06 made self-consistent with it.", "Coordinates of k are in the reciprocal axes of the conventional cell."], "values": {"band_gap_eV": 0.57, "gap_type": "indirect", "valence_top_at": "zone-boundary point k = (0, 0.5, 0)", "conduction_bottom_at": "zone-boundary point k = (0.5, 0, 0.5)", "least_direct_gap_eV": 1.5, "least_direct_gap_at": "near k = (0.2, 0.5, 0)", "band_gap_with_spin_orbit_eV": 0.53, "least_direct_gap_with_spin_orbit_eV": 1.41}, "structure": {"cell": {"a": 3.816, "b": 4.985, "c": 6.078}, "sites": [["Rh", "2a", 0, 0.2318, 0], ["Sb", "2a", 0, 0.457, 0.3788], ["S", "2a", 0, 0.0536, 0.628]], "relaxed_in": "r²SCAN", "starting_structure": "a calculated one from the Alexandria database"}, "ground_state": {"method": "r²SCAN", "program": "dft", "energy_above_hull_meV_per_atom": 24, "band_gap_eV": 0.08, "band_gap_with_spin_orbit_eV": 0.06, "magnetic_order": "none"}, "notes_on_the_results": {"notes": ["The remaining notes are on the crystal's structure and ground state.", "The crystal lies 24 meV per atom above another structure of this formula, one from the Materials Project in space group P2_13."]}, "run_times": {"this_property": ["HSE06 single point with band energies, 2 runs (6 atoms): 19 s (54 k-points, bands at 3 k-points) and 22 s (180 k-points, bands at 5 k-points) on 16 vCPUs (Intel Xeon).", "HSE06 single point (6 atoms, 180 k-points): 22 s on 16 vCPUs (Intel Xeon).", "HSE06+SOC single point with band energies (6 atoms, 54 k-points, bands at 3 k-points): 47 s on 16 vCPUs (Intel Xeon).", "Together these used 29 vCPU-minutes."]}}